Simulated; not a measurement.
{"material": "amorphous SiO₂/largely crystalline HfO₂ with an oxide layer of 50% Dy and 50% Zr, at 10.9×10¹⁴ cations/cm²", "family": "thinner and thicker dipole layers between amorphous silica and largely crystalline hafnia", "design": {"dopant": "Dy", "codopant": "Zr", "share": 50, "cations": 12}, "added_cations_1e14_per_cm2": {"Dy": 5.44, "Zr": 5.44}, "method": "Learned potentials made this structure. NEP89 quenched the two films, and PET-MAD relaxed them, and then, with every mass set to 25 u, melted the middle of the stack at 5000 K, held it at 3200 K for 4.5 ps, cooled it to 1400 K in 9 ps and then to 100 K, and relaxed it. r²SCAN in our DFT code at 500 eV (PAW, Γ point, dipole correction) then relaxed it for up to 12 steps, towards 0.12 eV/Å. Atoms tagged 0 stayed where the potentials put them, and those tagged 2 moved as one body. The undoped stacks' and crystalline oxides' values were calculated beforehand in our DFT code, with the same PAW files. A threshold shift is the vacuum step of a blank, which is the same stack with a layer of HfO₂, less this stack's. The learned potential is poor for open 4f shells, so it melted Y in place of Dy, and only the DFT relaxation tells the two apart. There Dy is trivalent, with its 4f electrons held in the core, so their levels are left out of the gap. The blank's layer has as many cations as this one. What HSE06 adds to the blank is taken from a blank with eight. No cell was tested for whether bonds still join the silica to the hafnia.", "check_against_measurements": "At this dose the method failed its check. With La, Al and Y, mean shifts from the blank were 0.37 V off, where predicting no shift gives 0.29, though the three came out in the measured order. From the stack with no layer, which wasn't the check's zero, they were 0.20 V off. The measured values were interpolated or scaled from other doses, and the other elements and quantities are unchecked at this one. Measured with Dy alone, in other stacks: about −0.25 V from a 1 nm cap, of which an unknown share reached the interface (Van Elshocht et al., Journal of Vacuum Science and Technology B 27, 209, 2009). No measured shift was compared for Zr.", "limits": "There is no silicon channel, gate metal or fixed charge, and the layer was put at the interface by hand. The potentials have no explicit long-range electrostatics. PET-MAD's energies favour large dipoles more than r²SCAN's do, so it probably exaggerates differences between layers. The slab's free faces can set its gap. The melt's height is fixed by an assumed volume for each oxide, which the added thickness mostly repeats.", "note": "This is one small glass. Its step scatters from glass to glass by 0.6 to 1.2 V, depending on the layer, so only the mean of many is a prediction. A state's shares are as our DFT code divides it among the atoms, and another division would give other shares.", "caution": "Some of these results are doubtful; see the notes after them.", "zero_of_the_shifts": "The blank only adds HfO₂ to HfO₂, which should shift nothing, yet its vacuum step lies 0.41 ± 0.05 V from that of the stack with no layer, for an unknown cause. So the zero of these shifts is unsure by about that much, and those from the blank were mostly more negative than the measured ones. This layer's mean shift is negative from the blank and positive from the stack with no layer, so the calculation doesn't show which way it moves a threshold.", "threshold_shift_of_all_cells_V": {"mean": -0.297, "standard_error": 0.068, "cells": 128, "mean_from_the_stack_with_no_layer": 0.113}, "r2SCAN": {"vacuum_step_hafnia_less_silica_eV": -0.865, "slab_gap_eV": 4.397, "highest_filled_state_shares": {"O": 0.93, "Si": 0.0, "Hf": 0.05, "Dy": 0.01, "Zr": 0.0}, "lowest_empty_state_shares": {"O": 0.41, "Si": 0.0, "Hf": 0.56, "Dy": 0.01, "Zr": 0.02}, "threshold_shift_V": 0.165, "largest_force_left_eV_per_angstrom": 0.104, "dopants": {"Dy": {"effective_coordination_number": 5.28, "oxygen_bond_angstrom": 2.26, "share_of_its_oxygens_on_Si": 0.37, "share_of_its_oxygens_on_Hf": 0.48}, "Zr": {"effective_coordination_number": 4.61, "oxygen_bond_angstrom": 2.046, "share_of_its_oxygens_on_Si": 0.13, "share_of_its_oxygens_on_Hf": 0.57}}, "Si_O_Si_bridges": 42, "oxygens_on_one_Si": 12, "O_O_bonds": 0}, "structure_from_the_learned_potentials": {"cell_angstrom": [10.5, 10.5, 31.0], "elements": "O O O O O O Si Si O Si Si O Si Si O O O Si O O O O O Si O Si O O O O O O Si O O Si Si Si O Si O O O O Si O O O Si O O Si Si Si O Si O O O Si O Si O O O Si O O O Si O O O Hf O Hf O O Hf O O O O O Hf Hf O O O O O O Hf O Hf O O O O Hf O O O O O O Hf Hf Hf Hf O O Hf O O O Hf Hf O O O Hf O O O Hf Hf Hf O Hf O O O Hf Hf O O Hf O O O O O Hf O O O O Dy O Zr O O Dy O Zr O Zr Dy Zr O O O Zr O O Dy Zr Dy O O O O O Dy O O", "tags": "010010110101110000001111100001100101110110010101000011100010001111111111211221122212122212112112111122211112121122222122212122222121121112112111111111111111111111111111111111111", "positions_angstrom": [[6.141, 8.973, 7.529], [1.479, 2.049, 12.929], [9.391, 1.949, 9.289], [10.166, 5.298, 6.483], [0.945, 7.678, 10.023], [6.963, 2.756, 8.641], [8.363, 3.205, 9.388], [1.342, 7.981, 11.552], [1.742, 6.793, 5.711], [4.177, 8.873, 10.776], [8.683, 5.002, 7.089], [0.225, 8.915, 12.28], [8.071, 0.956, 12.745], [3.976, 1.316, 15.231], [5.403, 3.307, 6.684], [3.148, 7.397, 7.888], [1.824, 9.548, 8.212], [3.17, 6.574, 6.483], [3.683, 3.306, 8.661], [4.172, 9.455, 9.278], [5.023, 9.94, 11.671], [6.525, 1.437, 12.496], [7.045, 7.209, 13.2], [3.666, 3.295, 10.298], [4.091, 1.047, 13.582], [0.199, 6.823, 6.233], [8.494, 9.266, 6.805], [4.538, 7.1, 5.755], [6.724, 8.22, 5.234], [2.152, 3.416, 10.817], [9.553, 2.761, 18.237], [7.877, 6.436, 6.868], [0.592, 8.653, 8.799], [2.789, 4.384, 13.249], [10.077, 9.801, 9.282], [9.024, 0.421, 9.76], [9.113, 3.724, 12.34], [4.27, 4.859, 13.835], [7.638, 0.006, 9.043], [6.924, 5.775, 12.463], [4.021, 6.4, 14.311], [3.407, 5.007, 6.735], [8.854, 4.558, 8.662], [0.159, 4.184, 12.297], [5.357, 8.448, 6.172], [6.743, 5.885, 10.834], [4.016, 9.436, 6.514], [3.466, 1.976, 18.15], [8.147, 7.855, 6.023], [7.968, 3.675, 6.404], [6.979, 1.038, 6.696], [7.304, 10.127, 7.517], [2.305, 2.505, 17.131], [5.267, 5.858, 10.138], [7.366, 5.265, 15.673], [4.506, 4.257, 7.65], [0.11, 7.644, 7.635], [5.345, 5.358, 8.564], [4.733, 3.987, 15.076], [3.329, 9.028, 7.962], [9.567, 7.525, 5.255], [6.842, 2.643, 7.031], [8.288, 3.468, 10.962], [2.683, 8.996, 11.47], [4.366, 4.678, 10.769], [5.008, 1.002, 12.184], [1.068, 1.435, 17.255], [8.195, 10.294, 13.824], [5.635, 4.923, 12.945], [1.655, 3.512, 12.366], [1.719, 6.691, 12.371], [4.641, 7.318, 10.594], [10.354, 3.531, 25.765], [6.403, 3.441, 16.057], [1.985, 7.073, 16.547], [10.352, 10.221, 24.239], [5.103, 9.103, 23.952], [0.308, 9.221, 18.249], [5.23, 1.175, 21.485], [5.102, 6.381, 23.753], [5.103, 3.851, 23.943], [6.851, 3.532, 25.762], [7.157, 2.154, 21.496], [8.602, 9.106, 23.946], [4.966, 6.124, 21.462], [6.852, 4.97, 24.233], [10.355, 6.337, 25.704], [10.35, 1.088, 25.716], [9.99, 2.068, 20.661], [1.602, 9.101, 23.947], [3.488, 2.33, 21.513], [3.238, 5.131, 22.134], [1.602, 7.629, 25.336], [5.349, 2.401, 19.885], [3.585, 3.348, 19.711], [8.603, 3.856, 23.95], [8.886, 7.734, 20.854], [3.25, 8.704, 18.478], [7.925, 2.297, 15.607], [8.536, 5.973, 21.614], [5.11, 1.13, 23.755], [8.602, 6.384, 23.75], [3.35, 8.777, 25.766], [6.74, 5.138, 22.068], [6.761, 10.241, 18.554], [8.224, 8.116, 18.479], [7.184, 9.022, 20.122], [1.602, 2.382, 25.341], [8.706, 0.888, 21.706], [5.102, 7.63, 25.339], [9.973, 5.932, 17.823], [5.338, 1.569, 16.037], [10.355, 4.968, 24.233], [3.353, 6.334, 25.708], [1.607, 6.378, 23.75], [10.351, 8.778, 25.763], [3.352, 10.215, 24.238], [2.857, 9.304, 20.496], [6.852, 6.338, 25.707], [6.853, 8.779, 25.765], [8.604, 1.136, 23.755], [1.514, 1.549, 21.611], [1.604, 3.849, 23.946], [5.958, 9.109, 16.328], [3.354, 3.529, 25.763], [3.354, 4.967, 24.233], [8.602, 7.634, 25.335], [5.104, 2.384, 25.337], [3.355, 1.087, 25.708], [10.279, 0.806, 18.876], [1.599, 1.129, 23.758], [4.794, 10.158, 20.174], [1.26, 6.018, 19.616], [6.853, 10.221, 24.24], [0.202, 4.249, 19.07], [0.016, 0.131, 22.245], [8.899, 4.812, 20.026], [8.603, 2.383, 25.342], [3.395, 10.472, 15.953], [3.141, 10.447, 22.133], [6.857, 1.089, 25.715], [4.18, 5.292, 19.679], [8.876, 10.324, 19.991], [1.705, 6.423, 21.61], [4.81, 6.488, 17.102], [10.38, 6.68, 14.547], [1.601, 0.434, 19.943], [6.205, 7.374, 20.593], [8.975, 8.284, 13.641], [8.747, 0.414, 11.347], [9.801, 1.902, 15.778], [2.784, 2.411, 15.577], [1.973, 3.979, 17.773], [6.021, 7.114, 15.426], [10.422, 5.411, 22.122], [3.251, 6.664, 18.062], [8.292, 4.997, 12.925], [1.948, 6.785, 14.405], [7.519, 3.127, 19.508], [7.83, 9.391, 16.968], [1.58, 3.304, 20.29], [6.393, 3.777, 17.91], [1.092, 8.207, 20.784], [10.174, 7.623, 19.182], [9.142, 0.431, 17.151], [6.938, 10.142, 21.959], [1.569, 10.498, 13.226], [9.338, 5.631, 15.924], [1.569, 9.432, 16.427], [10.243, 3.89, 15.619], [3.494, 7.565, 21.362], [8.96, 2.304, 13.158], [8.308, 7.84, 15.692], [0.331, 0.211, 14.96], [4.773, 10.478, 17.814], [2.095, 8.677, 14.39], [4.352, 1.996, 11.058]]}, "structure_after_r2SCAN": {"cell_angstrom": [10.5, 10.5, 31.0], "elements": "O O O O O O Si Si O Si Si O Si Si O O O Si O O O O O Si O Si O O O O O O Si O O Si Si Si O Si O O O O Si O O O Si O O Si Si Si O Si O O O Si O Si O O O Si O O O Si O O O Hf O Hf O O Hf O O O O O Hf Hf O O O O O O Hf O Hf O O O O Hf O O O O O O Hf Hf Hf Hf O O Hf O O O Hf Hf O O O Hf O O O Hf Hf Hf O Hf O O O Hf Hf O O Hf O O O O O Hf O O O O Dy O Zr O O Dy O Zr O Zr Dy Zr O O O Zr O O Dy Zr Dy O O O O O Dy O O", "tags": "010010110101110000001111100001100101110110010101000011100010001111111111211221122212122212112112111122211112121122222122212122222121121112112111111111111111111111111111111111111", "positions_angstrom": [[6.141, 8.973, 7.529], [1.386, 1.821, 12.822], [9.391, 1.949, 9.289], [10.166, 5.298, 6.483], [0.942, 7.671, 10.028], [6.963, 2.756, 8.641], [8.361, 3.2, 9.387], [1.354, 7.891, 11.576], [1.742, 6.793, 5.711], [4.169, 8.848, 10.773], [8.683, 5.002, 7.089], [0.25, 8.793, 12.364], [8.039, 0.857, 12.749], [3.912, 1.248, 15.258], [5.403, 3.307, 6.684], [3.148, 7.397, 7.888], [1.824, 9.548, 8.212], [3.17, 6.574, 6.483], [3.683, 3.306, 8.661], [4.172, 9.455, 9.278], [5.004, 9.918, 11.667], [6.492, 1.358, 12.551], [7.006, 7.091, 13.23], [3.641, 3.262, 10.296], [4.027, 0.953, 13.598], [0.199, 6.823, 6.233], [8.494, 9.266, 6.805], [4.538, 7.1, 5.755], [6.724, 8.22, 5.234], [2.103, 3.284, 10.76], [9.439, 2.437, 18.273], [7.877, 6.436, 6.868], [0.592, 8.653, 8.799], [2.746, 4.123, 13.186], [10.077, 9.801, 9.282], [9.023, 0.418, 9.763], [9.067, 3.619, 12.349], [4.226, 4.528, 13.805], [7.638, 0.006, 9.043], [6.886, 5.666, 12.482], [3.932, 5.972, 14.501], [3.407, 5.007, 6.735], [8.854, 4.558, 8.662], [0.125, 4.037, 12.297], [5.357, 8.448, 6.172], [6.713, 5.792, 10.855], [4.016, 9.436, 6.514], [3.379, 1.745, 18.314], [8.147, 7.855, 6.023], [7.968, 3.675, 6.404], [6.979, 1.038, 6.696], [7.304, 10.127, 7.517], [2.22, 2.232, 17.279], [5.243, 5.826, 10.147], [7.244, 5.009, 15.683], [4.506, 4.257, 7.65], [0.11, 7.644, 7.635], [5.345, 5.358, 8.564], [4.754, 3.381, 14.787], [3.329, 9.028, 7.962], [9.567, 7.525, 5.255], [6.842, 2.643, 7.031], [8.251, 3.434, 10.959], [2.693, 8.906, 11.505], [4.283, 4.679, 10.758], [4.97, 0.962, 12.215], [1.001, 1.142, 17.371], [8.18, 10.139, 13.76], [5.582, 4.843, 12.949], [1.589, 3.295, 12.305], [1.733, 6.574, 12.369], [4.663, 7.306, 10.578], [10.183, 3.234, 25.816], [6.384, 3.121, 16.036], [1.92, 6.779, 16.577], [10.181, 9.924, 24.29], [4.932, 8.806, 24.003], [0.184, 8.915, 18.242], [4.989, 0.984, 21.548], [4.931, 6.084, 23.804], [4.932, 3.554, 23.994], [6.68, 3.234, 25.813], [6.989, 1.742, 21.543], [8.431, 8.809, 23.997], [4.773, 5.896, 21.492], [6.681, 4.672, 24.284], [10.184, 6.04, 25.755], [10.179, 0.79, 25.767], [9.73, 1.676, 20.705], [1.43, 8.804, 23.998], [3.199, 2.041, 21.608], [3.077, 4.84, 22.133], [1.431, 7.332, 25.387], [5.146, 2.506, 20.2], [3.304, 3.177, 19.872], [8.432, 3.559, 24.001], [8.646, 7.346, 20.899], [3.124, 8.493, 18.457], [7.858, 1.957, 15.589], [8.419, 5.607, 21.685], [4.939, 0.833, 23.806], [8.431, 6.086, 23.801], [3.178, 8.48, 25.818], [6.563, 4.922, 22.089], [6.619, 9.944, 18.642], [8.072, 7.78, 18.499], [7.045, 8.65, 20.145], [1.431, 2.085, 25.392], [8.513, 0.446, 21.749], [4.931, 7.333, 25.39], [9.822, 5.686, 17.852], [5.25, 1.305, 16.155], [10.184, 4.67, 24.284], [3.182, 6.037, 25.759], [1.436, 6.081, 23.801], [10.18, 8.481, 25.814], [3.181, 9.918, 24.289], [2.719, 9.073, 20.536], [6.681, 6.04, 25.758], [6.682, 8.482, 25.816], [8.432, 0.839, 23.806], [1.27, 1.268, 21.679], [1.433, 3.552, 23.997], [5.853, 8.848, 16.361], [3.183, 3.231, 25.814], [3.182, 4.67, 24.284], [8.431, 7.336, 25.386], [4.933, 2.086, 25.388], [3.184, 0.789, 25.759], [10.134, 0.489, 18.949], [1.428, 0.832, 23.809], [4.494, 10.142, 20.13], [1.022, 5.755, 19.707], [6.682, 9.924, 24.291], [0.025, 4.008, 19.038], [-0.154, -0.2, 22.308], [8.747, 4.471, 20.078], [8.432, 2.086, 25.393], [3.248, 10.359, 15.867], [2.986, 10.133, 22.2], [6.686, 0.792, 25.766], [3.909, 5.12, 19.699], [8.814, 9.867, 20.04], [1.535, 6.179, 21.668], [4.776, 6.223, 17.135], [10.327, 6.443, 14.57], [1.421, 0.148, 20.024], [5.799, 7.171, 20.421], [8.953, 8.139, 13.687], [8.72, 0.38, 11.335], [9.73, 1.638, 15.925], [2.694, 2.284, 15.722], [1.853, 3.704, 17.913], [5.942, 6.872, 15.429], [10.286, 5.103, 22.199], [3.216, 6.43, 18.086], [8.26, 4.895, 12.954], [1.882, 6.517, 14.432], [7.362, 2.822, 19.626], [7.711, 9.107, 17.047], [1.274, 3.048, 20.398], [6.344, 3.341, 17.902], [0.916, 7.953, 20.821], [10.035, 7.373, 19.245], [9.021, 0.138, 17.209], [6.757, 9.734, 21.971], [1.611, 10.323, 13.397], [9.226, 5.425, 15.937], [1.55, 9.149, 16.506], [10.101, 3.659, 15.748], [3.297, 7.335, 21.482], [8.892, 2.215, 13.158], [8.241, 7.612, 15.714], [0.274, -0.0, 15.055], [4.647, 10.241, 17.807], [2.054, 8.406, 14.473], [4.366, 2.001, 11.094]]}, "notes_on_the_results": {"known_limit": "Where our DFT code holds a lanthanide's 4f shell in the core, it uses pslibrary's PAW files with an added f projector. That projector was set by agreement with VASP, so a repeat in VASP isn't wholly independent. "}, "run_times": ["melt and quench of 2 cells with the learned potential PET-MAD, 64 runs (177 atoms): 2,281 to 5,021 s each on 4 vCPUs (AMD EPYC, Intel Xeon).", "r²SCAN relaxation in our DFT code, 128 runs (177 atoms): 111 to 1,542 s each on 16 vCPUs (AMD EPYC, Intel Xeon).", "HSE06 single point in our DFT code, 4 runs (177 atoms): 526 to 774 s each on 16 vCPUs (AMD EPYC)."]}